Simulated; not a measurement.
{"formula": "K2Pt3PuO12", "space_group": "R-3m", "property": "magnetic ground state among collinear orders", "method": {"name": "r²SCAN", "program": "dft", "known_error": "On compounds of Ce, Yb and the actinides in our tests, it told rightly whether a magnet has a net moment or is an antiferromagnet in 29 of 41, and gave moments to 30 of 43 that have no magnetic order."}, "notes": ["The moments are spins alone, and a site's is that within a sphere whose radius is about 0.4 of its atom's shortest bond.", "A label such as O1 counts that element's sites, in the structure's order.", "The values with spin–orbit coupling rest on a further run, with no atom moved and the spins started along c. All the others leave it out. A small change in an actinide's spin doesn't show that the coupling matters little.", "A partly filled 5f shell has several states in r²SCAN, and a calculation can end in one that is up to 0.1 eV per atom above the lowest, with another gap and another ranking of the magnetic orders.", "The moments on plutonium are the spins alone, without the orbital moment, which opposes the spin and is usually as large or larger. The real moments on plutonium, and their order, may be quite different, or they may vanish.", "Without a U, r²SCAN can turn an insulating oxide or halide with moments into a metal.", "r²SCAN can give a metal moments that are too large, or that the real one lacks, and can choose the wrong order."], "caution": "Some of these results are doubtful; see the notes after them.", "values": {"magnetic_order": "ferrimagnetic", "kind_of_order_is_decided_in_this_method": false, "net_moment_μB_per_formula_unit": 2.0, "magnetisation_T": 0.087, "site_moments_μB": {"Pt": 0.29, "Pu": -1.25, "O1": 0.07, "O2": 0.29}, "spin_polarisation_at_fermi_level_percent": -83, "whole_band_gap_of_the_insulating_spin_eV": 1.27, "with_spin_orbit": {"sizes_of_spin_moments_μB": {"Pt": 0.24, "Pu": 1.1, "O": {"from": 0.05, "to": 0.25}}, "net_spin_moment_μB_per_formula_unit": 3.6}, "without_it_on_the_same_k_points": {"sizes_of_spin_moments_μB": {"Pt": 0.29, "Pu": 1.26, "O": {"from": 0.08, "to": 0.29}}, "net_spin_moment_μB_per_formula_unit": 2.0}, "list_of_orders": [{"order": "parallel spins on Pu with Pt opposed and another filling of the orbitals", "energy_meV_per_magnetic_atom": -43}, {"order": "spins opposed in 2/3 of the Pu–Pu pairs at 7.10 Å and 1/3 at 7.38 Å", "energy_meV_per_magnetic_atom": -40}, {"order": "parallel spins", "energy_meV_per_magnetic_atom": -37}, {"order": "spins opposed in none of the Pu–Pu pairs at 7.10 Å and all at 7.38 Å", "energy_meV_per_magnetic_atom": -34}, {"order": "parallel spins on Pu with Pt opposed", "energy_meV_per_magnetic_atom": 0}]}, "structure": {"cell": {"a": 7.097, "c": 18.421}, "sites": [["K", "6c", 0, 0, 0.3882], ["Pt", "9d", 0.5, 0, 0.5], ["Pu", "3a", 0, 0, 0], ["O", "18h", 0.1332, 0.8668, 0.9383], ["O", "18h", 0.1377, 0.8623, 0.1912]], "relaxed_in": "r²SCAN", "starting_structure": "a calculated one from the Alexandria database"}, "ground_state": {"method": "r²SCAN", "program": "dft", "energy_above_hull_meV_per_atom": 93}, "notes_on_the_results": {"notes": ["By their coarse meshes of k-points, the list's energies can be several meV off.", "The polarisation is averaged over about 0.1 eV, and is negative since it favours the minority spin.", "The magnetic order is undecided, since the orders that were compared may have ended in different structures or states. The values are for the one that ends lowest.", "This is the lowest state found from ten collinear starts. The list's distances and energies, per Pu, are from rougher runs with fewer k-points, on the structure relaxed from parallel spins. With the two compared states relaxed and with the full k-points, the best other state whose large spins aren't parallel lies 23 meV per Pu higher. The list leaves out further states, from −30 up.", "The spins lie far apart for so large a coupling. So the final difference probably comes from a distortion or a state that only one of the orders reached.", "It is a half-metal, with its gap in the majority spin. The polarisation's average reaches an edge of that gap, so the polarisation isn't a half-metal's 100% in the other spin, and the crystal may only be near one. r²SCAN puts the filled 5f levels of plutonium too high and the empty ones too low, which can close a gap, and then makes its magnetic order and spin polarisation unreliable.", "Spin–orbit coupling takes the ground state's density of states at the Fermi level from 0.09 to 0.15 per eV per atom."]}}